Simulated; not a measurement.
{"formula": "MgCoGeO4", "space_group": "Imma", "property": "effective masses", "method": {"name": "r²SCAN+U without spin–orbit coupling or phonons, as the bare bands' conductivity masses, averaged over each edge's carriers at 300 K", "program": "The DFT code and BoltzTraP2 26.3.1", "known_error": "We have no test on magnets, whose masses depend strongly on the functional and the U."}, "notes": ["A carrier's mass is the harmonic mean over directions.", "The distance to the next band is the least at one k-point, among the states within 0.1 eV of the edge.", "The moments are held in their order, which a real crystal may have lost at 300 K. Another order, even of nearly the same energy, can halve or double a heavy mass.", "These masses can depend strongly on the U, and with the same U two codes differed by a quarter in one of our tests. Real carriers in such a crystal may hop as small polarons, which are left out.", "The remaining notes are on the crystal's structure and ground state.", "In our tests on oxides, the gap in r²SCAN with a U missed measured ones by 0.5 eV on average, and was about as often too wide as too narrow.", "r²SCAN+U can choose the wrong magnetic order, or give one to a crystal that really has none."], "values": {"electron_mass_mₑ": 0.38, "electron_masses_by_direction_mₑ": {"along a": 0.33, "along c": 0.39, "along b": 0.41}, "electron_density_of_states_mass_mₑ": 0.37, "effective_density_of_conduction_states_at_300_K_per_cm3": 5.7e+18, "distance_to_the_next_conduction_band_of_its_spin_eV": 0.98, "hole_mass_mₑ": 2.4, "hole_masses_by_direction_mₑ": {"along b": 1.4, "along a": 2.1, "along c": 22}, "hole_density_of_states_mass_mₑ": 3.2, "effective_density_of_valence_states_at_300_K_per_cm3": 1.4e+20, "distance_to_the_next_valence_band_of_its_spin_eV": 0.0}, "structure": {"cell": {"a": 5.84, "b": 5.854, "c": 8.58}, "sites": [["Mg", "4e", 0, 0.25, 0.611], ["Co", "4a", 0, 0, 0], ["Ge", "4c", 0.25, 0.25, 0.25], ["O", "8h", 0, 0.0278, 0.2499], ["O", "8i", 0.2409, 0.25, 0.0339]], "relaxed_in": "r²SCAN+U (U = 2.3 eV on Co)", "starting_structure": "a calculated one from the Alexandria database"}, "ground_state": {"method": "r²SCAN+U", "program": "dft", "energy_above_hull_meV_per_atom": 38, "magnetic_order": "antiferromagnetic"}, "notes_on_the_results": {"notes": ["The magnetic cell is twice as large as the crystal's primitive cell. That folds the bands, so the next band can be the same one, brought from another wavevector."]}, "run_times": {"this_property": ["r²SCAN+U single point with band energies, 6 runs (28 atoms, 150 k-points, spin-polarised): from 26 s (bands at 57 k-points) to 73 s (bands at 320 k-points) on 16 vCPUs (AMD EPYC), summing to 5.0 min.", "BoltzTraP2, band interpolation and Boltzmann transport (28 atoms, 10 bands, 321 irreducible k-points): 17 s on 4 vCPUs (AMD EPYC).", "Together these used 80 vCPU-minutes."]}}